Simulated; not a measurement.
{"formula": "BaCa(CO3)2", "space_group": "P2_1/m", "property": "point defect", "of": {"defect": "La on Ba's site"}, "method": {"name": "HSE06 supercell at one k-point, with the atoms held where r²SCAN left them after a search in PBEsol, and corrected for its size", "program": "VASP 6.6.1, with our DFT code for the band gap and the permittivities, and pydefect 0.10.1 for the correction", "known_error": "Twenty donors' levels were 0.13 eV from measured ones on average, but the eight deeper than 0.1 eV were 0.3 off and the worst 1.2."}, "notes": ["Charges from +1 to −3 were calculated, in a supercell of 80 atoms whose images lie 10.3 Å apart. There, at one mean-value k-point, away from Γ, VASP relaxed 18 defect structures with PBEsol, and then, with r²SCAN, the best at each charge that the defect held. A relaxation stops, often at its first step in the second functional, once it is predicted to gain under 4 meV more in the first or 8 meV in the second, and that gain is counted. One that runs out of steps may have up to 50 meV left. The size correction (after Kumagai and Oba) uses a static permittivity of 7.4 to 9.6 by axis.", "Where La has a partly filled d or f shell, its levels are less sure, since its structures and spins are r²SCAN's, and a hybrid too can misplace such a shell.", "The remaining notes are on the crystal's structure and ground state.", "The gap in r²SCAN is typically 20 to 30% too narrow, by our tests."], "caution": "Some of these results are doubtful; see the notes after them.", "structure": {"cell": {"a": 6.541, "b": 5.249, "c": 8.094, "beta": 106.21}, "sites": [["Ba", "2e", 0.2102, 0.25, 0.3518], ["Ca", "2e", 0.3038, 0.25, 0.8767], ["C", "2e", 0.7478, 0.25, 0.399], ["C", "2e", 0.7531, 0.25, 0.8854], ["O", "2e", 0.64, 0.25, 0.5085], ["O", "2e", 0.9374, 0.25, 0.8638], ["O", "4f", 0.1923, 0.5382, 0.6538], ["O", "4f", 0.3475, 0.5394, 0.1064]], "relaxed_in": "r²SCAN", "starting_structure": "a measured one from the Crystallography Open Database"}, "values": {"host_band_gap_eV": 6.72, "stable_charges": [1, -1, -2, -3], "transition_levels": [{"charges": "+1/-1", "above_valence_band_eV": 4.89, "below_conduction_band_eV": 1.83}, {"charges": "-1/-2", "above_valence_band_eV": 6.16, "below_conduction_band_eV": 0.56}, {"charges": "-2/-3", "above_valence_band_eV": 6.28, "below_conduction_band_eV": 0.44}]}, "ground_state": {"method": "r²SCAN", "program": "our DFT code", "energy_above_hull_meV_per_atom": 0, "magnetic_order": "none"}, "notes_on_the_results": {"notes": ["VASP then ran HSE06 on five of the defect's structures and on the perfect cell, with the atoms held. Those are the states that were stable in r²SCAN or might become so, and the hybrid hasn't tested any other charge. The valence-band top is the perfect cell's highest level, moved by r²SCAN's step from its k-point to the true top, and the gap of 6.7 eV is HSE06's by our DFT code.", "As the Fermi level rises through the gap, the defect's charge goes from +1 to −1, then −2, then −3. (+1/−1) lies 4.89 eV above the valence-band top and 1.83 eV below the conduction-band bottom. It takes more than one electron at once (negative U), and there the charge 0 lies 0.34 eV higher. (−1/−2) lies 6.16 eV above the valence-band top and 0.56 eV below the conduction-band bottom. (−2/−3) lies 6.28 eV above the valence-band top and 0.44 eV below the conduction-band bottom.", "Counting from the valence-band top, the study from r²SCAN's energies, in the same gap, has (+1/−1) at 4.71 eV; (−1/−2) at 5.98 eV; (−2/−3) at 6.32 eV.", "At a charge of +1, it has 10 O at 2.44 to 3.20 Å and 5 C at 2.98 to 3.36 Å, where Ba had 11 O at 2.74 to 3.15 Å and 5 C at 3.15 to 3.30 Å (of which 1 O is now 3.48 Å away). At a charge of −1, it has 8 O at 2.09 to 2.99 Å and 3 C at 3.15 to 3.40 Å, where Ba had 11 O at 2.74 to 3.15 Å and 5 C at 3.15 to 3.30 Å (of which 2 C are now 3.62 to 3.80 Å away and 3 O are now 3.34 to 3.83 Å away), and lies 0.6 Å off the site, and one C atom has moved 0.9 Å away from the defect's site. At a charge of −2, with one unpaired electron and 53% of the atoms' spin on one C, it has 7 O at 2.09 to 2.97 Å and 3 C at 3.18 to 3.42 Å, where Ba had 11 O at 2.74 to 3.15 Å and 5 C at 3.15 to 3.30 Å (of which 2 C are now 3.66 to 3.99 Å away and 4 O are now 3.07 to 3.89 Å away), and lies 0.7 Å off the site, and one C atom has moved 1.0 Å away from the defect's site. At a charge of −3, it has 7 O at 2.38 to 2.79 Å and 3 C at 2.43 to 3.26 Å, where Ba had 11 O at 2.74 to 3.15 Å and 5 C at 3.15 to 3.30 Å (of which 2 C are now 3.79 to 4.32 Å away and 4 O are now 3.32 to 4.34 Å away), and lies 1.0 Å off the site, and 2 O atoms have moved 0.5 to 0.7 Å off their sites.", "This La has its usual valence at a charge of +1, so at −1, −2 and −3 the last electrons may be trapped on the host's atoms beside it. Only the nearest neighbours are listed, so longer bonds may be left out.", "The charge −2 is stable by only 0.06 eV, which is within this method's error, so it may not be stable at all. In the study in r²SCAN, the last electron at a charge of −2 and −3 is bound hardly more deeply, if at all, than one that traps itself in the perfect crystal, which gains 1.86 eV with its self-interaction avoided. So it may belong or pass to the host, and those charges may not be stable. HSE06 often makes so wide a gap too narrow, by a few tenths of an eV or, in the widest, by over 2 eV, so levels may lie further from one edge or both than is given, and one just inside the true gap may be missed."]}, "run_times": {"this_property": ["Our DFT code, r²SCAN single point (20 atoms, 36 k-points): 9 s on 4 vCPUs (AMD EPYC).", "Our DFT code, HSE06 single point with band energies (20 atoms, 24 k-points, bands at 2 k-points): 53 s on 16 vCPUs (AMD EPYC).", "Our DFT code, r²SCAN single point with band energies (20 atoms, 72 k-points, bands at 4 k-points): 15 s on 4 vCPUs (AMD EPYC).", "Our DFT code, r²SCAN DFPT Γ-point phonons, permittivity and Born charges with their ground state (20 atoms, 36 k-points, further k-points of its own for the field's response): 36 s on 16 vCPUs (AMD EPYC).", "pydefect, finite-size charge corrections, 25 runs: 2 to 3 s each on 4 vCPUs, summing to 56 s.", "Its runs, timed or not, include those on the perfect crystal, and the semilocal search for the defect's structures."]}}